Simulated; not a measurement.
{"formula": "BaSrZn2O2Se2", "space_group": "P3m1", "property": "point defect", "of": {"defect": "Zn vacancy", "site": ["Zn", "1c", "2/3", "1/3", 0.7716]}, "method": {"name": "HSE06 supercell at one k-point, with the atoms held where r²SCAN left them after a search in PBEsol, and corrected for its size", "program": "VASP 6.6.1, with our DFT code for the band gap and the permittivities, and pydefect 0.10.1 for the correction"}, "notes": ["The remaining notes are on the crystal's structure and ground state.", "The gap in r²SCAN is typically 20 to 30% too narrow, by our tests."], "caution": "Some of these results are doubtful; see the notes after them.", "values": {"host_band_gap_eV": 3.14, "stable_charges": [4, 3, 2, 0, -2], "transition_levels": [{"charges": "+4/+3", "above_valence_band_eV": 0.05, "below_conduction_band_eV": 3.09}, {"charges": "+3/+2", "above_valence_band_eV": 0.15, "below_conduction_band_eV": 2.99}, {"charges": "+2/0", "above_valence_band_eV": 0.74, "below_conduction_band_eV": 2.4}, {"charges": "0/-2", "above_valence_band_eV": 1.5, "below_conduction_band_eV": 1.63}]}, "structure": {"cell": {"a": 4.091, "c": 12.048}, "sites": [["Ba", "1a", 0, 0, 0], ["Sr", "1b", "1/3", "2/3", 0.4996], ["Zn", "1c", "2/3", "1/3", 0.2891], ["Zn", "1c", "2/3", "1/3", 0.7716], ["O", "1c", "2/3", "1/3", 0.4456], ["O", "1c", "2/3", "1/3", 0.9285], ["Se", "1a", 0, 0, 0.6974], ["Se", "1b", "1/3", "2/3", 0.2145]], "relaxed_in": "r²SCAN", "starting_structure": "a calculated one from the Open Quantum Materials Database"}, "ground_state": {"method": "r²SCAN", "program": "our DFT code", "energy_above_hull_meV_per_atom": 24, "magnetic_order": "none"}, "notes_on_the_results": {"notes": ["Charges from +4 to −2 were calculated, in a supercell of 56 atoms whose images lie 10.8 Å apart. There, at one mean-value k-point, away from Γ, VASP relaxed 30 defect structures with PBEsol, and then, with r²SCAN, the best at each charge that the defect held. A relaxation stops, often at its first step in the second functional, once it is predicted to gain under 4 meV more in the first or 8 meV in the second, and that gain is counted. One that runs out of steps may have up to 50 meV left. The size correction (after Kumagai and Oba) uses a static permittivity of 9.0 to 11.9 by axis. Of two sites it is on the one that is lowest at a charge of −2, by 0.02 eV in PBEsol. Its other charges were started only there, and on another site its levels may differ.", "VASP then ran HSE06 on eight of the defect's structures and on the perfect cell, with the atoms held. Those are the states that were stable in r²SCAN or might become so, and the hybrid hasn't tested any other charge. The valence-band top is the perfect cell's highest level, moved by r²SCAN's step from its k-point to the true top, and the gap of 3.1 eV is HSE06's by our DFT code.", "As the Fermi level rises through the gap, the defect's charge goes from +4 to +3, then +2, then 0, then −2. (+4/+3) lies 0.05 eV above the valence-band top and 3.09 eV below the conduction-band bottom. (+3/+2) lies 0.15 eV above the valence-band top and 2.99 eV below the conduction-band bottom. (+2/0) lies 0.74 eV above the valence-band top and 2.40 eV below the conduction-band bottom. It takes more than one electron at once (negative U), and there the charge +1 lies 0.56 eV higher. (0/−2) lies 1.50 eV above the valence-band top and 1.63 eV below the conduction-band bottom. It takes more than one electron at once (negative U), and there the charge −1 lies 0.63 eV higher.", "Counting from the valence-band top, the study from r²SCAN's energies, in the same gap, has (+3/+2) at 0.20 eV; (+2/0) at 0.62 eV; (0/−2) at 1.40 eV.", "At a charge of −2, its nearest O (at first 1.89 Å away) moves about 0.5 Å outwards. At a charge of 0, one O atom nearby moves 1.1 Å, and then has 1 Se at 1.82 Å. At a charge of +2, one Se atom nearby moves 2.0 Å, into the empty site, and then has 1 O at 1.78 Å and 1 Se at 2.38 Å. At a charge of +3, with one unpaired electron and 67% of the atoms' spin on two Se, one Se atom nearby moves 2.5 Å, into the empty site, and then has 1 O at 1.74 Å and 1 Se at 2.45 Å. At a charge of +4, one Se atom nearby moves 2.4 Å, into the empty site, and then has 1 O at 1.71 Å and 2 Se at 2.36 to 2.40 Å.", "At a charge of 0 or above, the vacancy's holes can bond the anions around it in many ways. So further starting structures brought those anions together, or moved one towards the empty site. The most promising new structures, if any, were also relaxed in r²SCAN, and count where it finds them clearly lower. A still lower one isn't ruled out. That near the valence-band top, and at so high a charge, (+4/+3) and (+3/+2) may not lie in the gap at all, given the error of the correction for the cell's size.", "At a charge of +4 it has in effect become Se on Zn's site beside a vacancy of Se. No barrier to that change was calculated, so a plain vacancy may persist, with other levels. Only the nearest neighbours are listed, so longer bonds may be left out.", "The charge +3 is stable by only 0.05 eV, which is within this method's error, so it may not be stable at all. HSE06 often makes so wide a gap too narrow, by a few tenths of an eV or, in the widest, by over 2 eV, so levels may lie further from one edge or both than is given, and one just inside the true gap may be missed."], "on_the_method": {"known_error": "This sort of defect wasn't checked systematically, but donors' levels deeper than 0.1 eV were 0.3 eV from measured ones on average, and anion vacancies' 0.5 eV."}}, "run_times": {"this_property": ["Our DFT code, r²SCAN single point (8 atoms, 72 k-points): 9 s on 4 vCPUs (AMD EPYC).", "Our DFT code, HSE06 single point (8 atoms, 72 k-points): 26 s on 16 vCPUs (AMD EPYC).", "Our DFT code, r²SCAN single point with band energies (8 atoms, 144 k-points, bands at 4 k-points): 9 s on 4 vCPUs (AMD EPYC).", "Our DFT code, r²SCAN DFPT Γ-point phonons, permittivity and Born charges with their ground state (8 atoms, 144 k-points, further k-points of its own for the field's response): 45 s on 16 vCPUs (AMD EPYC).", "pydefect, finite-size charge corrections, 46 runs: 2 to 5 s each on 4 vCPUs, summing to 2.0 min.", "Its runs, timed or not, include those on the perfect crystal, and the semilocal search for the defect's structures."]}}